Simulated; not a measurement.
{"formula": "NaCuCl2", "space_group": "Pnma", "property": "band gap", "method": {"name": "HSE06, without phonons or spin–orbit coupling, but for the values that name the coupling", "program": "dft"}, "notes": ["Coordinates of k are in the reciprocal axes of the conventional cell.", "The remaining notes are on the crystal's structure and ground state.", "r²SCAN binds monovalent Cu in halides too weakly against divalent Cu and the metal, by 0.3 to 0.5 eV for each Cu atom in our tests against measurement. So it makes the real CuCl, CuBr and CuI unstable, and halides with less Cu too stable."], "caution": "The crystal's structure or ground state is in some doubt; see the notes after the results.", "values": {"band_gap_eV": 4.28, "gap_type": "direct", "valence_top_at": "Γ", "conduction_bottom_at": "Γ", "least_direct_gap_eV": 4.28, "band_gap_with_spin_orbit_eV": 4.26}, "structure": {"cell": {"a": 14.01, "b": 4.017, "c": 6.471}, "sites": [["Na", "4c", 0.132, 0.25, 0.0181], ["Cu", "4c", 0.3879, 0.25, 0.0189], ["Cl", "4c", 0.2916, 0.25, 0.2723], ["Cl", "4c", 0.4654, 0.25, 0.737]], "relaxed_in": "r²SCAN", "starting_structure": "a calculated one from the Alexandria database"}, "ground_state": {"method": "r²SCAN", "program": "dft", "energy_above_hull_meV_per_atom": 51, "band_gap_eV": 3.04, "magnetic_order": "none"}, "notes_on_the_results": {"notes": ["The valence bands are as high at a point near k = (0, 0.2, 0), to within 0.01 eV.", "The gap with spin–orbit coupling is HSE06's, less the 0.02 eV that the coupling takes from the gap in r²SCAN on this structure.", "The remaining notes are on the crystal's structure and ground state.", "The crystal's relaxation moved far from the starting structure."], "on_the_method": {"known_error": "In our tests on ten ionic halides to which it gave 4 to 6 eV, HSE06 was 1.1 to 2.6 eV narrower than the measured band gap."}}, "run_times": {"this_property": ["HSE06 single point with band energies (16 atoms, 18 k-points, bands at 7 k-points): 22 s on 16 vCPUs (Intel Xeon).", "r²SCAN+SOC single point with band energies (16 atoms, 24 k-points, with a search for the band edges over many further k-points): 49 s on 16 vCPUs (Intel Xeon).", "Together these used 19 vCPU-minutes.", "Of these, the runs added for a study of the band edges with spin–orbit coupling (methods run: r²SCAN+SOC) used 13 vCPU-minutes.", "A calculation may also rest on runs that weren't added for it."]}}